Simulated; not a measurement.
{"formula": "Zr5Pb3", "space_group": "P6_3/mcm", "property": "relaxed structure and formation energy", "method": {"name": "r²SCAN", "program": "our DFT code", "known_error": "On alloys and other crystals with few anions or none in our tests, it missed measured formation enthalpies by 0.05 eV per atom and volumes by 1.5% on average. Its competing phases and elements may have used one too. Put on one zero, their energies agreed within 0.13 meV per atom in nine of ten, but about one magnetic run in fifty ended in another state."}, "notes": ["A learned potential took the relaxation's first steps, and DFT finished it. No distortion of lower symmetry was looked for, except any that an order of spins or orbitals brings, so the crystal may be unstable against one.", "The values with spin–orbit coupling rest on a further run, with no atom moved. All the others leave it out. In our tests on six compounds, our DFT code and VASP differed by 0.01 eV per atom on average in the coupling's effect on the formation energy.", "The hull is built from a list of measured and predicted phases of these elements, in the same method. Most of those were relaxed by a learned potential and then loosely by DFT, which in a few left the potential's cell as it was.", "In our tests the cohesive energies of 22 transition metals missed by 0.4 eV per atom on average, and a compound carries its elements' errors in proportion.", "Without spin–orbit coupling, which lowers free atoms of Tl, Pb, Bi and Po, the cohesive energy is too high.", "The states at the Fermi level are averaged over about 0.1 eV.", "A label such as Zr1 counts that element's sites, in the structure's order.", "The formation energy is relative to ω-Zr (lower in r²SCAN than its usual form) and fcc Pb.", "Our list of phases has no other structure of this formula, so none was compared."], "structure": {"cell": {"a": 8.626, "c": 5.863}, "sites": [["Zr", "4d", "1/3", "2/3", 0], ["Zr", "6g", 0.2478, 0, 0.25], ["Pb", "6g", 0.6099, 0, 0.25]], "relaxed_in": "r²SCAN", "before_relaxation": {"source": "a measured one from the Crystallography Open Database", "space_group": "P6_3/mcm", "cell": {"a": 8.529, "c": 5.852}, "sites": [["Zr", "4d", "1/3", "2/3", 0], ["Zr", "6g", 0.25, 0, 0.25], ["Pb", "6g", 0.61, 0, 0.25]]}}, "values": {"formation_energy_eV_per_atom": -0.376, "energy_above_hull_meV_per_atom": 0, "cohesive_energy_eV_per_atom": 4.99, "band_gap_eV": 0.0, "states_at_fermi_level_per_eV_per_atom": 0.55, "unenhanced_sommerfeld_coefficient_mJ_per_K2_per_mol_of_atoms": 1.3, "density_g_per_cm3": 9.47, "volume_Å3_per_atom": 23.61, "magnetic_order": "none", "formation_energy_with_spin_orbit_eV_per_atom": -0.39, "band_gap_with_spin_orbit_eV": 0.0, "states_at_fermi_level_with_spin_orbit_per_eV_per_atom": 0.57, "dimensions_of_bonding": 3, "is_polar": false, "nearest_neighbours_Å": {"Zr–Zr": 2.93, "Zr–Pb": 2.95}, "neighbours": {"Zr1": "8 Zr (2 at 2.93 and 6 at 3.62 Å) and 6 Pb at 3.04 Å", "Zr2": "5 Pb (2 at 2.95, 1 at 3.12 and 2 at 3.18 Å) and 10 Zr (4 at 3.62, 4 at 3.63 and 2 at 3.70 Å)", "Pb": "9 Zr at 2.95 to 3.18 Å and 2 Pb at 3.49 Å"}, "lowest_mixture_of_other_formulas": [{"formula": "Zr20Pb13", "space_group": "P2/m", "share_of_atoms": 0.688, "formation_energy_eV_per_atom": -0.379, "structure_is_by_analogy": true}, {"formula": "Zr2Pb", "space_group": "Pnma", "share_of_atoms": 0.312, "formation_energy_eV_per_atom": -0.323, "structure_is_from": "Alexandria"}], "energy_above_that_mixture_meV_per_atom": -15}, "measured": ["Measured at an unlisted temperature: a = 8.529 Å and c = 5.852 Å (Monatshefte für Chemie 84, 169, 1953; COD 1522609). The relaxed volume is 2.5% larger. In the measured cell, the relaxed fractional coordinates put every atom within 0.02 Å of its measured place.", "The measured enthalpy of formation is −0.524 ± 0.032 eV per atom, by direct synthesis calorimetry, taken here to be of the form with space group P6_3/mcm (Meschel et al., Journal of Alloys and Compounds, 2015).", "A measured enthalpy of formation is usually for about 298 K, and from the elements in their standard states. It includes zero-point motion and the heat that the compound and its elements take up from 0 K, which a calculated formation energy leaves out.", "Measured: band gap 0 eV (D8_8, a metal, no gap).", "Measured: formation enthalpy -404 kJ/mol (give or take 0.032, by direct synthesis calorimetry).", "Measured: formation enthalpy -404.8 kJ/mol (high-temperature direct synthesis calorimetry).", "Measured: formation enthalpy -404 kJ/mol, or -0.524 eV per atom (give or take 0.032, by direct synthesis calorimetry).", "Measured: volume 23.04 Å³/atom (diffraction)."], "notes_on_the_results": {"notes": ["The relaxed crystal is itself among the listed phases, one from the Materials Project, and the Materials Project or the COD lists a sample in its space group.", "No lower state came from starting with parallel or opposed spins."]}, "run_times": {"relaxation_and_ground_state": ["Our DFT code, r²SCAN single point, 9 runs (16 atoms): from 13 s (96 k-points, light settings) to 67 s (96 k-points, spin-polarised, light settings) on 4 vCPUs (Intel Xeon), summing to 4.9 min.", "Our DFT code, r²SCAN single point, 3 runs (16 atoms, 96 k-points, spin-polarised, light settings): 17 to 58 s each on 16 vCPUs, summing to 1.7 min.", "Our DFT code, r²SCAN relaxation (16 atoms, 175 k-points, 5 steps): 11 s on 16 vCPUs (AMD EPYC).", "Our DFT code, r²SCAN single point with band energies (16 atoms, 175 k-points, bands at 78 k-points): 39 s on 16 vCPUs (Intel Xeon).", "Our DFT code, r²SCAN single point with density of states (16 atoms, 80 k-points, 640-point k-mesh for the density of states): 7 s on 16 vCPUs (AMD EPYC).", "Our DFT code, r²SCAN+SOC single point with density of states (16 atoms, 80 k-points, 640-point k-mesh for the density of states): 31 s on 16 vCPUs (AMD EPYC).", "Together these used 70 vCPU-minutes."]}}